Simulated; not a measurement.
{"material": "Sn(100) on MoO₂(100) (tugarinovite structure)", "family": "metal films on metallic oxides", "design": {"metal": "Sn(100)", "substrate": "MoO2(100)"}, "interface": "Sn(100) on MoO₂(100) (tugarinovite structure)", "metal_structure": "β-tin", "model": "A clean film on a clean face, at 0 K. It is strained to a common cell with at least six of its atoms to a layer, and never to a smaller one or a multiple of that, even where the two lattices match, so it usually meets the face at many different sites. The work of adhesion is the work to part them, or twice the metal's surface energy if that is less. The contact angle follows from it by the Young–Dupré equation.", "method": "r²SCAN+rVV10 with PAW at 450 eV, in the DFT code. The learned potential PET-MAD searched for the face's reconstruction and the film's placing, and DFT relaxed the lowest that it found, with the ceramic's lower half held and the film's outer layers rigid. There is no dipole correction. Each material's crystal and surface energy, and an insulator's band edges, were calculated once beforehand, and aren't among this design's timed runs.", "check_against_measurements": {"summary": "No measurement of wetting was found for these crystals, so the values are unchecked. On insulating oxides and halides, the same method's changes were 0.73 J/m² off, against 0.84 for predicting none.", "properties": {}}, "known_limit": "There is no Hubbard U, and no spin unless the metal is a magnet, so the oxide's metal ions at the cut face may be poorly described.", "work_of_adhesion_J_per_m2": 0.84, "work_to_part_J_per_m2": 0.84, "work_to_part_before_sides_relax_J_per_m2": 1.1, "work_to_part_by_PET_MAD_J_per_m2": 0.42, "given_back_as_sides_relax_J_per_m2": {"film": 0.07, "ceramic": 0.2}, "contact_angle_degrees": 65, "metal_surface_energy_J_per_m2": 0.59, "ceramic_surface_energy_mean_of_both_faces_J_per_m2": 1.7, "first_layer_above_highest_ceramic_atom_angstrom": 2.1, "first_layer_to_nearest_ceramic_atom": {"Sn–O": {"least_angstrom": 2.25, "mean_angstrom": 2.61, "film_atoms": 6, "film_atoms_near_the_least": 4, "near_means_within_angstrom": 0.35}, "Sn–Mo": {"least_angstrom": 3.05, "mean_angstrom": 3.26, "film_atoms": 6, "film_atoms_near_the_least": 4, "near_means_within_angstrom": 0.35}}, "in_the_top_angstrom_of_a_cell_of_the_bare_face": "2 O and 2 Mo", "area_angstrom2": 54.7, "film_principal_strains": [0.0277, -0.0412], "angle_as_laid_between_film_shortest_in_plane_bond_and_face_shortest_repeat_degrees": 73.9, "k_mesh": [5, 3, 1], "crystals": ["MoO₂ is indexed in P21/c, with a = 5.522 Å, b = 4.864 Å, c = 5.625 Å, β = 120.2°, as DFT relaxed it. It started from the Materials Project's entry mp-559140, which PET-MAD relaxed first."], "structure_relaxed_by_PET_MAD": {"cell_angstrom": [[0.0, 5.625, 0.0], [-9.727, 0.0, 0.0], [0.0, 0.0, 30.514]], "elements": ["O", "O", "O", "O", "Mo", "Mo", "Mo", "Mo", "O", "O", "O", "O", "O", "O", "O", "O", "Mo", "Mo", "Mo", "Mo", "O", "O", "O", "O", "O", "O", "O", "O", "Mo", "Mo", "Mo", "Mo", "O", "O", "O", "O", "O", "O", "O", "O", "Mo", "Mo", "Mo", "Mo", "O", "O", "O", "O", "Sn", "Sn", "Sn", "Sn", "Sn", "Sn", "Sn", "Sn", "Sn", "Sn", "Sn", "Sn", "Sn", "Sn", "Sn", "Sn", "Sn", "Sn", "Sn", "Sn", "Sn", "Sn", "Sn", "Sn"], "positions_angstrom": [[-3.515, 2.103, 5.5], [-8.379, 2.103, 5.5], [-3.781, 4.915, 5.5], [-8.644, 4.915, 5.5], [-2.582, 3.724, 6.249], [-7.446, 3.724, 6.249], [-4.713, 0.911, 6.249], [-9.577, 0.911, 6.249], [-1.074, 2.448, 6.699], [-5.938, 2.448, 6.699], [-1.358, 5.261, 6.699], [-6.222, 5.261, 6.699], [-3.494, 3.286, 7.858], [-8.358, 3.286, 7.858], [-3.802, 0.473, 7.859], [-8.666, 0.473, 7.859], [-2.358, 4.856, 8.401], [-7.222, 4.856, 8.401], [-0.074, 2.043, 8.402], [-4.938, 2.043, 8.402], [-0.953, 3.716, 9.159], [-5.816, 3.716, 9.159], [-1.479, 0.904, 9.159], [-6.343, 0.904, 9.159], [-3.368, 4.87, 10.215], [-8.229, 4.878, 10.228], [-3.93, 2.059, 10.212], [-8.796, 2.065, 10.225], [-2.467, 0.927, 10.97], [-7.357, 0.954, 11.014], [-4.83, 3.742, 10.97], [-9.667, 3.768, 11.012], [-1.011, 5.367, 11.543], [-5.914, 5.353, 11.54], [-1.387, 2.542, 11.537], [-6.288, 2.555, 11.546], [-3.445, 0.476, 12.668], [-8.339, 0.521, 12.74], [-3.858, 3.288, 12.675], [-8.688, 3.334, 12.742], [-2.381, 2.087, 13.138], [-7.216, 2.082, 13.224], [-0.085, 4.894, 13.224], [-4.917, 4.899, 13.139], [-1.069, 0.938, 13.992], [-5.767, 0.957, 13.876], [-1.523, 3.765, 13.868], [-6.23, 3.753, 13.998], [-1.392, 6.861, 16.169], [-4.685, 6.882, 15.85], [-8.004, 7.195, 16.09], [-2.648, 4.074, 15.852], [-5.931, 4.045, 16.176], [-9.04, 4.381, 16.092], [0.145, 4.261, 19.01], [-3.088, 4.186, 19.061], [-6.371, 4.256, 19.237], [-0.962, 7.067, 19.236], [-4.247, 6.999, 19.082], [-7.474, 7.074, 19.009], [-1.642, 7.054, 22.08], [-4.885, 7.054, 22.08], [-8.127, 7.054, 22.08], [-2.453, 4.241, 22.08], [-5.696, 4.241, 22.08], [-8.938, 4.241, 22.08], [-0.021, 4.241, 25.014], [-3.264, 4.241, 25.014], [-6.506, 4.241, 25.014], [-0.832, 7.054, 25.014], [-4.074, 7.054, 25.014], [-7.317, 7.054, 25.014]]}, "structure_relaxed_by_DFT": {"cell_angstrom": [[0.0, 5.625, 0.0], [-9.727, 0.0, 0.0], [0.0, 0.0, 30.514]], "elements": ["O", "O", "O", "O", "Mo", "Mo", "Mo", "Mo", "O", "O", "O", "O", "O", "O", "O", "O", "Mo", "Mo", "Mo", "Mo", "O", "O", "O", "O", "O", "O", "O", "O", "Mo", "Mo", "Mo", "Mo", "O", "O", "O", "O", "O", "O", "O", "O", "Mo", "Mo", "Mo", "Mo", "O", "O", "O", "O", "Sn", "Sn", "Sn", "Sn", "Sn", "Sn", "Sn", "Sn", "Sn", "Sn", "Sn", "Sn", "Sn", "Sn", "Sn", "Sn", "Sn", "Sn", "Sn", "Sn", "Sn", "Sn", "Sn", "Sn"], "positions_angstrom": [[-3.515, 2.103, 5.5], [-8.379, 2.103, 5.5], [-3.781, 4.915, 5.5], [-8.644, 4.915, 5.5], [-2.582, 3.724, 6.249], [-7.446, 3.724, 6.249], [-4.713, 0.911, 6.249], [-9.577, 0.911, 6.249], [-1.074, 2.448, 6.699], [-5.938, 2.448, 6.699], [-1.358, 5.261, 6.699], [-6.222, 5.261, 6.699], [-3.494, 3.286, 7.858], [-8.358, 3.286, 7.858], [-3.802, 0.473, 7.859], [-8.666, 0.473, 7.859], [-2.358, 4.856, 8.401], [-7.222, 4.856, 8.401], [-0.074, 2.043, 8.402], [-4.938, 2.043, 8.402], [-0.953, 3.716, 9.159], [-5.816, 3.716, 9.159], [-1.479, 0.904, 9.159], [-6.343, 0.904, 9.159], [-3.365, 4.877, 10.211], [-8.227, 4.883, 10.22], [-3.93, 2.064, 10.21], [-8.792, 2.07, 10.22], [-2.47, 0.934, 10.966], [-7.354, 0.96, 10.997], [-4.825, 3.748, 10.967], [-9.664, 3.772, 10.994], [-1.019, 5.362, 11.517], [-5.907, 5.354, 11.508], [-1.385, 2.539, 11.503], [-6.272, 2.549, 11.52], [-3.46, 0.489, 12.633], [-8.339, 0.509, 12.673], [-3.831, 3.301, 12.629], [-8.678, 3.322, 12.672], [-2.367, 2.093, 13.109], [-7.213, 2.077, 13.191], [-0.083, 4.89, 13.19], [-4.92, 4.902, 13.114], [-1.056, 0.923, 13.924], [-5.797, 0.947, 13.81], [-1.486, 3.755, 13.793], [-6.24, 3.74, 13.928], [-1.413, 6.895, 16.129], [-4.729, 6.922, 15.901], [-8.011, 7.094, 16.069], [-2.674, 4.115, 15.864], [-5.966, 4.087, 16.137], [-9.077, 4.279, 16.084], [0.096, 4.195, 18.963], [-3.116, 4.13, 18.939], [-6.377, 4.184, 19.162], [-0.97, 7.0, 19.156], [-4.224, 6.944, 18.984], [-7.444, 7.004, 18.951], [-1.645, 7.006, 21.995], [-4.887, 7.006, 21.995], [-8.13, 7.006, 21.995], [-2.455, 4.194, 21.995], [-5.698, 4.194, 21.995], [-8.94, 4.194, 21.995], [-0.023, 4.194, 24.928], [-3.266, 4.194, 24.928], [-6.508, 4.194, 24.928], [-0.834, 7.007, 24.928], [-4.077, 7.007, 24.928], [-7.319, 7.007, 24.928]]}, "run_times": ["search of a film's placings with PET-MAD (72 atoms): 70 s on 16 vCPUs (AMD EPYC).", "r²SCAN+rVV10 relaxation of a slab, 5 runs (24 to 72 atoms): 35 to 299 s each on 16 vCPUs (AMD EPYC, Intel Xeon)."]}